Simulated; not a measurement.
{"formula": "ZrTe", "space_group": "Pnma", "property": "electric field gradients and quadrupole couplings", "method": {"name": "r²SCAN", "program": "dft", "known_error": "In our tests on 74 crystals, 83 quadrupole couplings of various elements lay typically 10% from the measured ones, and within 25% four times in five, though small ones can be far off."}, "notes": ["The gradients are for atoms at rest. Vzz is the tensor's principal value of largest size. A coupling is the size of eQVzz/h, for the isotope's tabulated quadrupole moment Q (Stone, IAEA, INDC(NDS)-0833, 2021).", "Spin–orbit coupling is left out, which can move the gradients at and beside Te. In our tests it moved some heavy elements' by next to nothing, and Bi's in Bi₂Se₃ by over half.", "The remaining notes are on the crystal's structure and ground state.", "A real form can lie above another if it is made at high pressure or temperature. DFT can also misrank two forms, as r²SCAN puts rutile above anatase, and hcp Co above bcc."], "caution": "Some of these results are doubtful; see the notes after them.", "structure": {"cell": {"a": 7.439, "b": 3.813, "c": 6.992}, "sites": [["Zr", "4c", 0.0077, 0.25, 0.1876], ["Te", "4c", 0.2087, 0.25, 0.5752]], "relaxed_in": "r²SCAN", "starting_structure": "a measured one from the Crystallography Open Database"}, "values": {"sites": {"Zr": {"Vzz_1e21_V_per_m2": -1.45, "asymmetry": 0.56, "Vzz_axis": "at 59° to its shortest bond (to Te)", "isotope": "91Zr", "quadrupole_coupling_size_MHz": 6.18, "highest_NQR_line_MHz": 1.76}, "Te": {"Vzz_1e21_V_per_m2": 3.41, "asymmetry": 0.23}}}, "ground_state": {"method": "r²SCAN", "program": "dft", "energy_above_hull_meV_per_atom": 25, "magnetic_order": "none"}, "notes_on_the_results": {"notes": ["At Te, a coarser mesh of k-points may change the gradient by up to a quarter, or by 0.04 × 10²¹ V/m² where it is small.", "The remaining notes are on the crystal's structure and ground state.", "The crystal lies 25 meV per atom above another structure of this formula, a measured one (COD 1541211) in space group P-6m2."]}, "run_times": {"this_property": ["r²SCAN single point with electric field gradients, 2 runs (8 atoms): 15 s (980 k-points) and 21 s (2,016 k-points) on 16 vCPUs."]}}